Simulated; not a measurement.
{"formula": "BiGaTeO6", "space_group": "P312", "property": "electronic permittivity and Born charges", "method": {"name": "HSE06 perturbation theory, with the ions held, on the structure from r²SCAN", "program": "dft", "known_error": "In our tests of HSE06 on 19 crystals without moments, the electronic permittivity was typically 2% from the measured one, and at worst 35% too low."}, "notes": ["The indices and the reflectance, at normal incidence, hold well below the gap and above the vibrations, and the polarisability is by Clausius and Mossotti's relation. A single permittivity is a mean over directions, and the single index and the reflectance follow from the mean electronic permittivity. The principal indices are listed lowest first, and the birefringence is their spread.", "Tensors have x along a and y in the plane of a and b, and a Born tensor is that of the atom at its site's listed position, with a row for each direction of the field.", "The structure's stability wasn't tested in HSE06.", "The values leave out spin–orbit coupling.", "The remaining notes are on the crystal's structure and ground state.", "With spin–orbit coupling a gap in r²SCAN is usually too narrow, so it needn't be nearer the real one than the gap without."], "values": {"electronic_permittivity": 4.42, "refractive_index": 2.1, "principal_refractive_indices": [2.101, 2.101, 2.109], "birefringence": 0.009, "reflectance_below_the_gap": 0.126, "electronic_polarisability_Å3_per_formula_unit": 14.7, "electronic_permittivity_tensor": [[4.41, 0, 0], [0, 4.41, 0], [0, 0, 4.45]], "born_charges_e": [{"site": "Bi", "mean": 5.13, "tensor": [[4.79, 0, 0], [0, 4.79, 0], [0, 0, 5.83]]}, {"site": "Ga", "mean": 3.36, "tensor": [[3.67, 0, 0], [0, 3.67, 0], [0, 0, 2.74]]}, {"site": "Te", "mean": 5.41, "tensor": [[5.5, 0, 0], [0, 5.5, 0], [0, 0, 5.24]]}, {"site": "O", "mean": -2.32, "tensor": [[-2.52, -0.36, -1.26], [-0.14, -2.13, -0.11], [-1.14, -0.24, -2.3]]}]}, "structure": {"cell": {"a": 5.163, "c": 5.01}, "sites": [["Bi", "1a", 0, 0, 0], ["Ga", "1d", "1/3", "2/3", 0.5], ["Te", "1f", "2/3", "1/3", 0.5], ["O", "6l", 0.3741, 0.0073, 0.2854]], "relaxed_in": "r²SCAN", "starting_structure": "a calculated one from the Open Quantum Materials Database"}, "ground_state": {"method": "r²SCAN", "program": "dft", "energy_above_hull_meV_per_atom": 0, "magnetic_order": "none"}, "notes_on_the_results": {"notes": ["The remaining notes are on the crystal's structure and ground state.", "Without spin–orbit coupling, a wide gap in r²SCAN of an oxide of Bi is typically within about 10% of the measured edge of absorption."]}, "run_times": {"this_property": ["HSE06 single point (9 atoms, 3×3×3 k-mesh): 6 s on 16 vCPUs (AMD EPYC).", "HSE06 DFPT permittivity and Born charges with their ground state (9 atoms, 3×3×3 k-mesh, 4×4×4 k-mesh for the field's response in a reduced basis, 3×3×3 k-mesh for the exact exchange in that response): 7.2 min on 16 vCPUs (AMD EPYC).", "Together these used 1.9 vCPU-hours."]}}